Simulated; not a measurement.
{"step": "CH3CC* → CH3C* + C*", "face": "Rh(111)", "about": "Part of a network of reactions for the thermal atomic layer deposition of Rh on itself. The slab was cut from the crystal at rev-vdW-DF2's lattice (a = 3.811 Å), and is 6.6 Å thick, with its lowest 50% of atoms held. In rev-vdW-DF2's tests of this slab with Cl, CO and an adatom, a finer k-mesh than the energies' moved an energy of adsorption by up to 0.01 eV (0.6%), a wider cell (where the site was the same) by 0.04 eV (2.1%), and more held layers by 0.06 eV (3.0%), where the percentages are of those energies' mean size. The clean slab has no moment in rev-vdW-DF2, but r²SCAN+rVV10 has a magnetic state that is 3 meV an atom lower, which isn't used.", "method": "Plane-wave PAW DFT in our DFT code. rev-vdW-DF2 made the structures and vibrations, from starts that learned potentials proposed, and r²SCAN+rVV10, optB88-vdW and RPBE are single points on those structures. optB88-vdW is close kin to rev-vdW-DF2, so their agreement shows little, and RPBE has no dispersion, so it binds large fragments too weakly. A star marks what is adsorbed. Each fragment is alone in its cell on a clean face, where a film that grows is crowded and rough. Energies are electronic, with no zero-point energy unless they say so. The slab is Rh64, with its lowest 32 atoms held, in a cell of 1.01 nm² by 22.5 Å, with a dipole correction. Its k-mesh is 2×2 shifted for structures and 3×3 shifted for energies, which are extrapolated from a Gaussian smearing of 0.2 eV. Each energy had a search for lower electronic states. rev-vdW-DF2's also tested for a magnet, and the other methods have spin only where it found one. Wavenumbers are with the slab held still, so by the reduced mass the stretch of a bond to one of its atoms is too low, by up to about half where that atom is much the lighter. Reactants and products are each at their lowest found, and apart, from runs that aren't among those timed here. Atoms count as bonded within 1.22 times the sum of their covalent radii plus 0.1 Å, and hollows of different stacking aren't told apart.", "search": "The learned potential PET-MAD began 18 scans and 40 guesses with the bonds half made, and refined the lowest, which it also tried at 24 other places. Another learned potential climbed from 32 copies of the lowest tops. DFT tried 3 of the lowest paths, and a lower one may exist. Moves between sites and conformers are taken to be faster than the step. One calculator jumped between all these structures, which is the likely cause of any warning on its trajectory's energy.", "known_errors": ["Against 15 barriers of small molecules on Ru, Rh, Ir and NiAl, derived from measurements (three are those of functionals that match molecular beams, one of them RPBE), the mean absolute error was 0.41 eV (46% of the mean size) in rev-vdW-DF2, 0.50 (55%) in r²SCAN+rVV10, 0.35 (39%) in optB88-vdW and 0.16 (18%) in RPBE. On average rev-vdW-DF2 put the 7 from the gas 0.56 eV (77%) too low, the 5 splittings on the surface 0.29 eV (31%) too low and the 3 recombinations 0.28 eV (22%) too high. In rev-vdW-DF2, 29 differences between them of over 0.2 eV (0.87 on average) were 58% off, and 86% had the right sign. So rev-vdW-DF2 missed our pass mark (0.2 eV and 25%, with differences under 50% off and 85% right in sign). RPBE met it. Trends between faces are barely tested. No measured case had a halogen, a precursor or a large ligand, or was on Mo or a silicide.", "A random 162 steps were searched again on PET-MAD alone, about three times as hard and from another seed. In rev-vdW-DF2 its top was over 0.1 eV lower (about 14% of a typical barrier) in 24, and that much higher in 11. Only 10 of the lower ones were converged saddles that lead to the products, and those were at most 0.5 eV lower.", "As a test of the program alone, VASP made r²SCAN+rVV10 single points on the same structures for 1099 steps of smaller fragments without spin. Its barriers differed from our DFT code's by a mean 0.004 eV (0.6% of their mean size), and by at most 0.03."], "outcome": "The top is a saddle that was converged on DFT's forces, with a negative curvature along its mode. DFT relaxations from its two sides gave the structures before and after it. Those could stop at 0.05 eV/Å, so either may be a shelf and no true minimum. The C–C distance is already 2.21 Å in the minimum before this saddle, which is past what counts as a bond. DFT also followed that first stretch, and its top lies 0.02 eV lower in rev-vdW-DF2.", "top_above_the_reactants_eV": {"rev-vdW-DF2": 0.71, "r²SCAN+rVV10": 0.67, "optB88-vdW": 0.7, "RPBE": 0.72, "range": "0.05 eV, 7% of their mean size (0.04 eV without RPBE)"}, "reaction_energy_eV": {"rev-vdW-DF2": -0.58, "r²SCAN+rVV10": -0.7, "optB88-vdW": -0.57, "RPBE": -0.54, "range": "0.16 eV, 27% of their mean size (0.13 eV without RPBE)", "signs": "agree"}, "rates": {"about": "By transition-state theory, at kT/h over the highest in free energy of the top and the two sides, with no tunnelling, diffusion or count of equivalent paths. Where two fragments meet, a constant is per site, and is to be multiplied by both coverages. The adsorbate's atoms vibrate harmonically on a rigid slab, with imaginary modes and those under 50 cm⁻¹ raised to that, which understates the entropy of what is loosely bound.", "°C": [200, 300, 400], "forward": {"rev-vdW-DF2_zero_point_change_to_the_top_eV": -0.04, "rev-vdW-DF2_prefactor_over_the_top_at_300_°C_per_s": "2.4e+12", "log10_rate_constant_per_s": {"rev-vdW-DF2": [5.2, 6.5, 7.4], "r²SCAN+rVV10": [5.6, 6.8, 7.7], "optB88-vdW": [5.3, 6.5, 7.4], "RPBE": [5.1, 6.4, 7.3], "range": [0.5, 0.4, 0.4], "range_without_RPBE": [0.4, 0.3, 0.3]}}, "backward": {"rev-vdW-DF2_zero_point_change_to_the_top_eV": -0.02, "rev-vdW-DF2_prefactor_over_the_top_at_300_°C_per_s": "5.8e+12", "log10_rate_constant_per_s": {"rev-vdW-DF2": [-0.8, 1.6, 3.3], "r²SCAN+rVV10": [-1.7, 0.8, 2.6], "optB88-vdW": [-0.6, 1.7, 3.4], "RPBE": [-0.5, 1.8, 3.5], "range": [1.2, 1.0, 0.9], "range_without_RPBE": [1.1, 0.9, 0.8]}}}, "in_rev-vdW-DF2": {"apart": {"CH3CC*": "C to 3 Rh (×2)", "C*": "C to 3 Rh", "CH3C*": "C to 3 Rh"}, "along_the_path": {"before": {"eV_against_the_top_on_the_structures_mesh": -0.05, "parting_C1–C2_Å": 2.21, "bonded": "C to 3 Rh (×2)"}, "top": {"eV_against_the_top_on_the_structures_mesh": 0.0, "parting_C1–C2_Å": 2.32, "bonded": "C to 3 Rh (×2)"}, "after": {"eV_against_the_top_on_the_structures_mesh": -1.13, "parting_C1–C2_Å": 2.97, "bonded": "C to 3 Rh (×2)"}}, "at_the_top": {"bonds_to_the_slab_Å": {"C1–Rh(s)": [1.82, 1.9, 1.98], "C2–Rh(s)": [1.87, 2.01, 2.4]}, "own_bonds_Å": {"C2–C3": 1.48, "C3–H4": 1.1, "C3–H5": 1.1, "C3–H6": 1.1}, "bader_charge_e": -0.44, "bader_charges_e": {"C1": -0.37, "C2": -0.26, "C3": 0.04, "H4": 0.05, "H5": 0.05, "H6": 0.04}, "work_function_eV": {"clean": 5.43, "with_it": 4.95}, "d_band_centre_of_the_bonded_atoms_when_clean_eV": -1.77, "largest_move_of_a_slab_atom_Å": 0.24, "wavenumbers_cm-1": "147i 101 163 193 349 411 499 518 638 920 966 1130 1321 1381 1394 2920 2982 3003", "structure_Å": "C1 0.00 0.00 1.10; C2 2.14 0.80 1.45; C3 2.19 0.89 2.93; H4 1.38 0.31 3.40; H5 3.15 0.48 3.27; H6 2.13 1.94 3.26; Rh(s) -1.23 -0.80 0.03; Rh(s) 1.63 -0.72 0.24; Rh(s) 0.27 1.66 0.22; Rh(s) 3.02 1.68 0.05"}}, "run_times": ["a search for a fragment's poses with the learned potential PET-MAD (70 atoms): 432 s on 16 vCPUs (AMD EPYC).", "a search for a step's saddles with the learned potential PET-MAD (70 atoms): 1,036 s on 16 vCPUs (AMD EPYC).", "rev-vdW-DF2 search for a saddle and its ends in our DFT code, with the learned potential PET-MAD choosing the steps, 4 runs (70 atoms): 424 to 1,877 s each on 16 vCPUs (AMD EPYC).", "rev-vdW-DF2 relaxation of a slab in our DFT code (64 atoms): 27 s on 16 vCPUs (AMD EPYC).", "rev-vdW-DF2 single point on a slab in our DFT code, with a search for lower electronic states, 3 runs (64 to 70 atoms): 21 to 363 s each on 16 vCPUs (AMD EPYC).", "r²SCAN+rVV10 single point on a slab in our DFT code, with a search for lower electronic states, 2 runs (64 to 70 atoms): 103 to 152 s each on 16 vCPUs (AMD EPYC).", "optB88-vdW single point on a slab in our DFT code, with a search for lower electronic states, 2 runs (64 to 70 atoms): 43 to 87 s each on 16 vCPUs (AMD EPYC).", "RPBE single point on a slab in our DFT code, with a search for lower electronic states, 2 runs (64 to 70 atoms): 26 to 45 s each on 16 vCPUs (AMD EPYC).", "searches for saddles and their ends with a learned potential, and not DFT (70 atoms): 5 s on one shared H100.", "rev-vdW-DF2 force constants of an adsorbate by finite differences in our DFT code (70 atoms): 651 s on 16 vCPUs (AMD EPYC)."]}